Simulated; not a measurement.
{"formula": "Au8In3Ge2", "space_group": "C2/m", "property": "relaxed structure and formation energy", "method": {"name": "r²SCAN", "program": "dft", "known_error": "On alloys and other crystals with few anions or none in our tests, it missed measured formation enthalpies by 0.05 eV per atom and volumes by 1.5% on average. Its competing phases and elements may have used any of our builds. Put on one zero, their energies agreed within 0.13 meV per atom in nine of ten, but about one magnetic run in fifty ended in another state."}, "notes": ["DFT took every step of the relaxation. No distortion of lower symmetry was looked for, except any that an order of spins or orbitals brings, so the crystal may be unstable against one.", "The values with spin–orbit coupling rest on a further run, with no atom moved. All the others leave it out.", "The hull is built from a list of measured and predicted phases of these elements, in the same method. Most of those were relaxed by a learned potential and then loosely by DFT, which in a few left the potential's cell as it was.", "In our tests the cohesive energies of 22 transition metals missed by 0.4 eV per atom on average, and a compound carries its elements' errors in proportion.", "The states at the Fermi level are averaged over about 0.1 eV.", "A label such as Au1 counts that element's sites, in the structure's order.", "The formation energy is relative to fcc Au, tetragonal In and diamond Ge.", "Our list of phases has no other structure of this formula, so none was compared."], "caution": "Some of these results are doubtful; see the notes after them.", "structure": {"cell": {"a": 9.871, "b": 9.211, "c": 5.978, "beta": 100.49}, "sites": [["Au", "4i", 0.137, 0, 0.6077], ["Au", "4i", 0.417, 0, 0.749], ["Au", "8j", 0.2007, 0.2259, 0.2165], ["In", "2a", 0, 0, 0], ["In", "4h", 0, 0.2675, 0.5], ["Ge", "4i", 0.3206, 0, 0.1271]], "relaxed_in": "r²SCAN", "before_relaxation": {"source": "a calculated one from the Alexandria database", "space_group": "C2/m", "cell": {"a": 10.098, "b": 9.392, "c": 5.885, "beta": 96.89}, "sites": [["Au", "4i", 0.1434, 0, 0.5856], ["Au", "4i", 0.4212, 0, 0.7308], ["Au", "8j", 0.2194, 0.2331, 0.2304], ["In", "2a", 0, 0, 0], ["In", "4h", 0, 0.2572, 0.5], ["Ge", "4i", 0.3257, 0, 0.1216]]}}, "values": {"formation_energy_eV_per_atom": -0.044, "energy_above_hull_meV_per_atom": 86, "cohesive_energy_eV_per_atom": 3.3, "band_gap_eV": 0.0, "states_at_fermi_level_per_eV_per_atom": 0.28, "unenhanced_sommerfeld_coefficient_mJ_per_K2_per_mol_of_atoms": 0.67, "density_g_per_cm3": 12.83, "volume_Å3_per_atom": 20.56, "magnetic_order": "none", "formation_energy_with_spin_orbit_eV_per_atom": -0.045, "band_gap_with_spin_orbit_eV": 0.0, "states_at_fermi_level_with_spin_orbit_per_eV_per_atom": 0.29, "dimensions_of_bonding": 3, "is_polar": false, "nearest_neighbours_Å": {"Au–Ge": 2.5, "Au–Au": 2.74, "Au–In": 2.81}, "neighbours": {"Au1": "6 Au at 2.74 to 3.28 Å, 3 In (2 at 2.83 and 1 at 2.91 Å) and 1 Ge at 3.30 Å", "Au2": "2 Ge at 2.56 and 2.61 Å, 4 Au (1 at 2.74, 2 at 2.80 and 1 at 3.15 Å) and 2 In at 2.81 Å", "Au3": "2 Ge at 2.50 and 3.24 Å, 4 Au at 2.80 to 3.28 Å and 3 In (1 at 2.86, 1 at 3.00 and 1 at 3.13 Å)", "In1": "6 Au (2 at 2.91 and 4 at 3.00 Å) and 2 Ge at 3.12 Å", "In2": "8 Au at 2.81 to 3.13 Å and 2 Ge at 3.35 Å", "Ge": "7 Au (4 at 2.50 to 2.61 and 3 at 3.24 to 3.30 Å) and 3 In (1 at 3.12 and 2 at 3.35 Å)"}, "shortest_distances_of_other_pairs_Å": {"In–In": 3.87}, "lowest_mixture_of_other_formulas": [{"formula": "Au10In3", "space_group": "P6_3/m", "share_of_atoms": 0.714, "formation_energy_eV_per_atom": -0.131, "structure_is_from": "the Materials Project"}, {"formula": "Ge", "share_of_atoms": 0.154}, {"formula": "AuIn", "space_group": "Cmcm", "share_of_atoms": 0.132, "formation_energy_eV_per_atom": -0.28, "structure_is_from": "our own calculations"}], "energy_above_that_mixture_meV_per_atom": 86, "lower_form_from_a_second_start": {"space_group": "C2/m", "cell": {"a": 10.836, "b": 8.715, "c": 5.66, "beta": 96.88}, "sites": [["Au", "4i", 0.1877, 0, 0.6216], ["Au", "4i", 0.4562, 0, 0.7268], ["Au", "8j", 0.1838, 0.2241, 0.2013], ["In", "2a", 0, 0, 0], ["In", "4h", 0, 0.2178, 0.5], ["Ge", "4i", 0.316, 0, 0.0825]]}}, "notes_on_the_results": {"notes": ["Started from a learned potential's guess instead, DFT relaxes the crystal into another form, with space group C2/m and 20.41 Å³ per atom, which is 8 meV per atom lower, and which the energy above the hull doesn't count.", "Neighbours in that form: Au1 has 1 Ge at 2.81 Å, 3 In (2 at 2.81 and 1 at 3.13 Å) and 5 Au (3 at 2.90 and 2 at 3.07 Å). Au2 has 2 Ge at 2.57 and 2.66 Å, 2 In at 2.84 Å and 5 Au (1 at 2.84, 3 at 2.90 and 1 at 3.12 Å). Au3 has 2 Ge at 2.56 and 2.89 Å, 2 In at 2.76 and 2.92 Å and 4 Au (1 at 2.87, 2 at 2.90 and 1 at 3.07 Å). In1 has 6 Au (4 at 2.92 and 2 at 3.13 Å), 2 Ge at 3.40 Å and 4 In at 3.41 Å. In2 has 6 Au (2 at 2.76, 2 at 2.81 and 2 at 2.84 Å) and 2 In at 3.41 Å. Ge has 7 Au at 2.56 to 2.89 Å.", "The other values and the later notes are of the crystal, and not of that form.", "No lower state came from starting with parallel spins."]}, "run_times": {"relaxation_and_ground_state": ["The learned potential PET-MAD, first guess at the structure, which DFT may not use (13 atoms): 16 s on 4 vCPUs (AMD EPYC).", "r²SCAN single point, 4 runs (13 atoms): from 27 s (147 k-points, light settings) to 31 s (32 k-points, spin-polarised) on 4 vCPUs (Intel Xeon), summing to 1.9 min.", "r²SCAN single point, 6 runs (13 atoms): from 15 s (147 k-points, spin-polarised, light settings) to 26 s (384 k-points) on 16 vCPUs (Intel Xeon), summing to 2.0 min.", "r²SCAN relaxation, 6 runs (13 atoms): from 17 s (60 k-points, 5 steps) to 58 s (336 k-points, 6 steps) on 16 vCPUs (Intel Xeon), summing to 4.1 min.", "r²SCAN single point with band energies (13 atoms, 180 k-points, bands at 271 k-points): 38 s on 16 vCPUs (Intel Xeon).", "r²SCAN single point with density of states (13 atoms, 75 k-points, 600-point k-mesh for the density of states): 22 s on 16 vCPUs (Intel Xeon).", "r²SCAN+SOC single point with density of states (13 atoms, 75 k-points, 600-point k-mesh for the density of states): 84 s on 16 vCPUs (Intel Xeon).", "Together these used 2.4 vCPU-hours."]}}